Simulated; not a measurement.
{"formula": "SrAlOsO6", "space_group": "P312", "property": "refractive index and optical absorption", "method": {"name": "r²SCAN by independent particles, moved to HSE06's gap, without excitons, local fields, phonons or spin–orbit coupling", "program": "dft", "known_error": "We have no test on magnets, and in our tests on 54 other crystals with direct gaps over 1.2 eV, it missed the refractive index measured below the gap by 3% on average."}, "notes": ["Spin–orbit coupling, which is left out, may change the gap and this spectrum.", "The onsets share the error of HSE06's gap. In our one test on a magnet of a 4d or 5d metal HSE06's gap was about 2 eV wider than the measured one, and in 44 magnetic insulators of 3d metals it missed by 0.7 eV on average.", "The remaining notes are on the crystal's structure and ground state.", "The ground state's two gaps alone don't show whether spin–orbit coupling has inverted the bands.", "With spin–orbit coupling a gap in r²SCAN is usually too narrow, unless the bands are inverted, so it needn't be nearer the real one than the gap without.", "The magnetic orders were compared without spin–orbit coupling, which is strong on Os, and can change which is lowest.", "r²SCAN can choose the wrong magnetic order, or give one to a crystal that really has none."], "caution": "Some of these results are doubtful; see the notes after them.", "values": {"refractive_index_at_long_wavelengths": 2.32, "electronic_permittivity": 5.4, "refractive_index_at_589_nm": 2.29, "refractive_index_at_589_nm_by_polarisation": {"across c": 2.21, "along c": 2.45}, "birefringence_at_long_wavelengths": 0.188, "birefringence_at_589_nm": 0.458, "abbe_number": null, "onset_of_direct_absorption_at_1_per_μm_eV": 1.59, "onset_above_band_gap_eV": 0.07, "onset_of_direct_absorption_at_10_per_μm_eV": 1.75, "direct_absorption_at_589_nm_per_μm": 8.6, "efficiency_of_an_ideal_solar_cell_0.5_μm_thick_by_direct_absorption_percent": 24.8}, "structure": {"cell": {"a": 5.046, "c": 5.339}, "sites": [["Sr", "1a", 0, 0, 0], ["Al", "1d", "1/3", "2/3", 0.5], ["Os", "1f", "2/3", "1/3", 0.5], ["O", "6l", 0.3903, 0.0015, 0.6981]], "relaxed_in": "r²SCAN", "starting_structure": "a calculated one from the Alexandria database"}, "ground_state": {"method": "r²SCAN", "program": "dft", "energy_above_hull_meV_per_atom": 20, "magnetic_order": "antiferromagnetic"}, "notes_on_the_results": {"notes": ["Every transition is moved up by 1.14 eV, which makes the least direct gap 1.56 eV, as in HSE06. The band gap in HSE06 is 1.52 eV, and without phonons nothing is absorbed between the two.", "The transition across r²SCAN's least direct gap is forbidden or nearly so: its Kane energy 2|p|²/m is under 0.01 eV. No transition at that point up to 3.0 eV higher has a mean Kane energy of 1 eV.", "Some polarisation reaches 1 per μm at 1.57 eV, and at 1.72 eV all of them do, a spread of 0.15 eV. By axis, it is first reached at 1.58 eV across c and 1.70 eV along c.", "Up to 9 eV, the mean ε₂, smoothed by 0.1 eV, has peaks of 3.4 at 1.8 eV, 2.6 at 2.4 eV and 7.3 at 4.3 eV.", "Light of 589 nm lies above the direct gap, so the index there is the real part of a complex one, which we haven't tested and which can change fast with the wavelength. The mean index doesn't rise from 656 nm to 486, where it is 2.43 and 1.77, so it has no Abbe number.", "Sunlight (AM1.5G) offers 28.3 mA/cm² above the band gap of 1.52 eV, of which a film 500 nm thick on a mirror, with no reflection at its front, absorbs 22.1. With only the radiative loss of a perfect absorber with that gap, a film's efficiency would be 24.8%. That is as uncertain as the absorption near the edge.", "The shift exceeds the gap that it corrects, so the strength of the absorption near the edge is uncertain. Where that absorption is strong, the index is uncertain too, even at long wavelengths. In a magnet one shift for all transitions is crude, and those within an ion's own shell, which colour many such crystals, are missing. Its magnetic order, with its orbitals, has less symmetry than the given structure, and so adds to any difference between polarisations. Domains, or warmth, would average that part out. If p, d or f levels of Os form a band edge, spin–orbit coupling mixes them, which can brighten a weak or forbidden transition, though not one that parity forbids, and can shrink the spread between polarisations.", "The order of its spins splits polarisations that the given structure makes alike, so the spread of the onsets is unsure, and the birefringence may owe something to that order.", "HSE06 can hold up moments and open a false gap in a compound of a 4d or 5d metal that is really a metal, as many ruthenates and molybdates are.", "The remaining notes are on the crystal's structure and ground state.", "Without a U, the gap in r²SCAN of a compound with moments on an open d shell can be several times too narrow."]}, "run_times": {"this_property": ["HSE06 single point with band energies (18 atoms, 36 k-points, bands at 7 k-points, spin-polarised): 1.8 min on 16 vCPUs (Intel Xeon).", "r²SCAN single point with independent-particle optics (18 atoms, 256 k-points, 137 bands, k·p interpolation between the k-points, spin-polarised): 3.0 min on 16 vCPUs (Intel Xeon).", "r²SCAN single point with independent-particle optics (18 atoms, 256 k-points, 1 k-point for the optics, 41 empty bands, spin-polarised): 2.1 min on 16 vCPUs (Intel Xeon).", "Together these used 1.8 vCPU-hours."]}}